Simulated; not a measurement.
{"formula": "Ag2GeF6", "space_group": "P2_1/c", "property": "elastic stiffness", "method": {"name": "r²SCAN, from the stresses under strains of about 1% with the atoms relaxed, at 0 K", "program": "dft", "known_error": "In our tests of r²SCAN on semiconductors and insulators without moments, the bulk modulus was typically 6% from the measured one (167 crystals), and the shear modulus 4%, mostly too high (57)."}, "notes": ["The constants are the independent ones, in Voigt's notation, with x along a and y in the plane of a and b.", "The first three moduli are a polycrystal's, as Hill's means of Reuss's and Voigt's bounds, and they give the sound speeds and the Debye temperature. The hydrostatic bulk modulus is a single crystal's, in the limit of zero pressure. The minimum conductivity is Cahill's estimate of what vibrations alone would carry in the same solid fully disordered, at high temperature, and isn't the crystal's.", "An elastically stable crystal can still have unstable vibrations.", "The remaining notes are on the crystal's structure and ground state.", "The crystal lies 6 meV per atom above another structure of this formula, one from Alexandria in space group P2_1/c too but with its atoms arranged differently.", "r²SCAN puts Cu's and Ag's filled d levels too high, so such a compound's gap is typically 1 to 2 eV too narrow, and can close."], "caution": "Some of these results are doubtful; see the notes after them.", "values": {"bulk_modulus_GPa": 10.4, "shear_modulus_GPa": 4.2, "young_modulus_GPa": 11.1, "poisson_ratio": 0.32, "elastically_stable": true, "elastic_constants_GPa": {"C11": 19.3, "C12": 11.0, "C13": 12.1, "C22": 12.5, "C23": 8.1, "C33": 20.5, "C44": 7.1, "C55": 6.3, "C66": 4.4, "C15": -2.0, "C25": -4.5, "C35": -3.9, "C46": -0.5}, "density_g_per_cm3": 5.22, "hydrostatic_bulk_modulus_GPa": 8.0, "bulk_modulus_bounds_GPa": [8.0, 12.7], "shear_modulus_bounds_GPa": [3.4, 5.0], "universal_anisotropy_index": 2.9, "bulk_over_shear_modulus": 2.48, "young_moduli_along_x_y_z_GPa": [6.9, 4.4, 11.7], "linear_compressibilities_along_x_y_z_per_TPa": [-26.7, 114, 38.0], "longitudinal_sound_speed_km_per_s": 1.75, "transverse_sound_speed_km_per_s": 0.9, "mean_sound_speed_km_per_s": 1.0, "debye_temperature_K": 123, "minimum_lattice_thermal_conductivity_W_per_m_K": 0.34}, "structure": {"cell": {"a": 5.76, "b": 5.705, "c": 9.539, "beta": 125.2}, "sites": [["Ag", "4e", 0.2754, 0.0441, 0.761], ["Ge", "2a", 0, 0, 0], ["F", "4e", 0.1223, 0.0342, 0.2206], ["F", "4e", 0.2257, 0.7463, 0.0575], ["F", "4e", 0.2872, 0.1852, 0.0399]], "relaxed_in": "r²SCAN", "starting_structure": "a calculated one from the Alexandria database"}, "ground_state": {"method": "r²SCAN", "program": "dft", "energy_above_hull_meV_per_atom": 6, "magnetic_order": "none"}, "notes_on_the_results": {"notes": ["The crystal is so anisotropic that its polycrystal's moduli are only a rough guide."]}, "run_times": {"this_property": ["r²SCAN relaxation in a fixed cell for the elastic constants, 9 runs (18 atoms, 72 k-points): from 9 s (1 step) to 21 s (5 steps) on 16 vCPUs (AMD EPYC), summing to 2.3 min."]}}